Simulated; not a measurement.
{"formula": "CuAsS2", "space_group": "Pna2_1", "property": "relaxed structure and formation energy", "method": {"name": "r²SCAN", "program": "dft", "known_error": "On compounds other than oxides and halides in our tests, it missed measured formation enthalpies by 0.06 eV per atom and volumes by 1.6% on average. Its competing phases and elements may have used any of our builds. Put on one zero, their energies agreed within 0.13 meV per atom in nine of ten, but about one magnetic run in fifty ended in another state."}, "notes": ["A learned potential took the relaxation's first steps, and DFT finished it. No distortion of lower symmetry was looked for, except any that an order of spins or orbitals brings, so the crystal may be unstable against one.", "The hull is built from a list of measured and predicted phases of these elements, in the same method. Most of those were relaxed by a learned potential and then loosely by DFT, which in a few left the potential's cell as it was.", "In our tests the cohesive energies of 22 transition metals missed by 0.4 eV per atom on average, and a compound carries its elements' errors in proportion.", "A label such as S1 counts that element's sites, in the structure's order.", "The formation energy is relative to fcc Cu, black As (not its usual form) and orthorhombic S₈.", "r²SCAN puts Cu's and Ag's filled d levels too high, so such a compound's gap is typically 0.6 to 1.1 eV too narrow, and can close."], "caution": "Some of these results are doubtful; see the notes after them.", "values": {"formation_energy_eV_per_atom": -0.175, "energy_above_hull_meV_per_atom": 101, "cohesive_energy_eV_per_atom": 3.34, "band_gap_eV": 0.48, "gap_is_direct": true, "least_direct_gap_eV": 0.48, "density_g_per_cm3": 3.97, "volume_Å3_per_atom": 21.17, "magnetic_order": "none", "dimensions_of_bonding": 3, "is_polar": true, "nearest_neighbours_Å": {"As–S": 2.18, "Cu–S": 2.26}, "neighbours": {"Cu": "4 S (2 at 2.26, 1 at 2.27 and 1 at 2.32 Å) [CuS₄ tetrahedron, angles 105 to 113°]", "As": "3 S (1 at 2.18, 1 at 2.36 and 1 at 2.45 Å) [AsS₃ trigonal pyramid]", "S1": "2 Cu at 2.26 and 2.32 Å and 2 As at 2.36 and 2.45 Å", "S2": "1 As at 2.18 Å and 2 Cu at 2.26 and 2.27 Å"}, "shortest_distances_of_other_pairs_Å": {"Cu–Cu": 3.65}, "lowest_mixture_of_other_formulas": [{"formula": "Cu9As4S12", "space_group": "R3", "share_of_atoms": 0.694, "formation_energy_eV_per_atom": -0.323, "structure_is_by_analogy": true}, {"formula": "As4S4", "space_group": "P2_1/c", "share_of_atoms": 0.167, "formation_energy_eV_per_atom": -0.169, "structure_is_from": "the Materials Project"}, {"formula": "As2S3", "space_group": "P2_1/c", "share_of_atoms": 0.139, "formation_energy_eV_per_atom": -0.168, "structure_is_from": "the Materials Project"}], "energy_above_that_mixture_meV_per_atom": 101}, "structure": {"cell": {"a": 7.099, "b": 7.97, "c": 5.985}, "sites": [["Cu", "4a", 0.0396, 0.1261, 0], ["As", "4a", 0.1502, 0.6246, 0.0094], ["S", "4a", 0.0237, 0.1437, 0.3764], ["S", "4a", 0.1707, 0.6883, 0.3633]], "relaxed_in": "r²SCAN", "before_relaxation": {"source": "a calculated one from the Alexandria database", "space_group": "Pna2_1", "cell": {"a": 7.119, "b": 8.065, "c": 6.042}, "sites": [["Cu", "4a", 0.0411, 0.1278, 0], ["As", "4a", 0.1483, 0.6245, 0.0078], ["S", "4a", 0.025, 0.1412, 0.3772], ["S", "4a", 0.1639, 0.6807, 0.3663]]}}, "notes_on_the_results": {"notes": ["With a gap as narrow as this crystal's, r²SCAN can put the wrong valley lowest, as it does in Ge.", "Through its 4 S, Cu shares corners with 4 Cu (Cu–S–Cu 106 to 128°) and 6 As. Through its 3 S, As shares corners with 6 Cu and 2 As (As–S–As 116°).", "Another structure of this formula, one built by analogy with a form of CuSbS₂, in space group Pnma, lies 45 meV per atom below the crystal. That structure has a formation energy of −0.220 eV per atom and 19.5 Å³ per atom, and is listed with 16 atoms in its primitive cell. On its own mesh of k-points, that structure's gap is 0.4 eV in r²SCAN (a full calculation, which looks between those k-points, may find it up to 1 eV narrower, or closed).", "No moments survive from a start with parallel spins.", "The band gap is direct, at Γ."]}, "run_times": {"relaxation_and_ground_state": ["The learned potential PET-MAD, first guess at the structure, which DFT may not use (16 atoms): 10 s on 4 vCPUs (AMD EPYC).", "r²SCAN single point, 3 runs (16 atoms): from 35 s (120 k-points) to 46 s (36 k-points, spin-polarised) on 4 vCPUs (Intel Xeon), summing to 2.0 min.", "r²SCAN relaxation (16 atoms, 72 k-points, 8 steps): 31 s on 16 vCPUs (Intel Xeon).", "r²SCAN single point with band energies (16 atoms, 72 k-points, bands at 90 k-points): 20 s on 16 vCPUs (Intel Xeon).", "r²SCAN single point with band energies (16 atoms, 72 k-points, bands at 4 k-points): 38 s on 4 vCPUs (Intel Xeon).", "Together these used 25 vCPU-minutes."]}}